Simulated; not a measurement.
{"formula": "Rb4CdSb2", "space_group": "R-3m", "property": "Mössbauer parameters", "of": {"nucleus": "121Sb"}, "method": {"name": "r²SCAN+rVV10", "program": "dft", "known_error": "In our tests its isomer shifts missed 16 measured ones by 0.5 mm/s on average, and its quadrupole couplings missed 83 measured ones of various elements, three of them Sb's, by 10% in the median."}, "notes": ["The parameters are for atoms at rest. Velocities are for the γ ray of 37.13 keV. The coupling is eQVzz, for the ground level's tabulated quadrupole moment Q of −543 mb (Stone, IAEA, INDC(NDS)-0833, 2021).", "The isomer shift is against InSb, from the density at the nucleus by a straight line that is fitted to the measured shifts of 16 sites. In our tests that line put InSb itself at +0.47 mm/s, and not at zero. How well it ranks similar crystals hasn't been tested.", "Spin–orbit coupling is left out, which can move the gradients at and beside Sb. In our tests it moved some heavy elements' by next to nothing, and Bi's in Bi₂Se₃ by over half.", "The remaining notes are on the crystal's structure and ground state.", "Without spin–orbit coupling, a narrow gap in r²SCAN+rVV10 of a compound of Sb, Te, Hg or Tl can be too wide as well as too narrow."], "structure": {"cell": {"a": 6.248, "c": 30.25}, "sites": [["Rb", "6c", 0, 0, 0.2081], ["Rb", "6c", 0, 0, 0.3834], ["Cd", "3a", 0, 0, 0], ["Sb", "6c", 0, 0, 0.0877]], "relaxed_in": "r²SCAN+rVV10", "starting_structure": "a calculated one, made by putting other elements into a structure from the Materials Project or the Crystallography Open Database and relaxing it with the learned potential PET-OMat"}, "values": {"sites": {"Sb": {"isomer_shift_mm_per_s": 0.54, "quadrupole_coupling_mm_per_s": -7.29, "Vzz_1e21_V_per_m2": 16.6, "asymmetry": 0, "Vzz_axis": "along c (towards a neighbouring Cd)"}}}, "ground_state": {"method": "r²SCAN+rVV10", "program": "dft", "energy_above_hull_meV_per_atom": 0, "magnetic_order": "none"}, "notes_on_the_results": {"notes": ["By Löwdin's projections, Sb's valence shell holds 1.80 s and 4.65 p electrons, of which the p orbital along the axis of Vzz holds 1.39 electrons, and the two across it 1.63 each on average. These counts move charge from anions to cations, so they compare only between sites with like neighbours, and to about 0.03 electron. In our tests such counts followed large changes of a gradient, but not always those of about 10%. In a few test crystals an s electron was worth about −19 mm/s of shift, and a p electron +1."]}, "run_times": {"this_property": ["r²SCAN+rVV10 single point with electric field gradients (7 atoms, 108 k-points): 23 s on 4 vCPUs (AMD EPYC).", "r²SCAN+rVV10 single point (7 atoms, 108 k-points): 14 s on 4 vCPUs (AMD EPYC).", "Together these used 2.5 vCPU-minutes."]}}